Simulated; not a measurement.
{"formula": "NaTl2MgBr5", "space_group": "Cmc2_1", "property": "Bader charges", "method": {"name": "r²SCAN+rVV10, with Bader's analysis of the density", "program": "our DFT code", "known_error": "In our tests on over 100 crystals, our DFT code's and VASP's mean charges of an element differed by 0.01 e in the median, and by about 0.3 e at most, in perchlorates, where our DFT code's match a calculation with all the electrons."}, "notes": ["Sites are numbered by element in the order of the structure's list, and are given only where an element's atoms differ by 0.05 e or more.", "A Bader charge is not an oxidation state: in a salt it's usually smaller, and in an alloy it also counts how the atoms share the space.", "Our own script averages the atoms' charges, and gives any maximum of the density on a bond between two like atoms of a non-metal or metalloid to those atoms.", "The values leave out spin–orbit coupling.", "The remaining notes are on the crystal's structure and ground state.", "Without spin–orbit coupling, the gap in r²SCAN+rVV10 of a halide of Tl or Pb is typically about 10% too narrow.", "With spin–orbit coupling a gap in r²SCAN+rVV10 is usually too narrow, so it needn't be nearer the real one than the gap without."], "structure": {"cell": {"a": 4.071, "b": 18.199, "c": 14.797}, "sites": [["Na", "4a", 0, 0.0304, 0], ["Tl", "4a", 0, 0.3569, 0.1581], ["Tl", "4a", 0, 0.4094, 0.7906], ["Mg", "4a", 0, 0.2838, 0.4331], ["Br", "4a", 0, 0.0083, 0.6776], ["Br", "4a", 0, 0.1384, 0.4652], ["Br", "4a", 0, 0.1916, 0.0517], ["Br", "4a", 0, 0.2325, 0.8091], ["Br", "4a", 0, 0.4262, 0.3863]], "relaxed_in": "r²SCAN+rVV10", "starting_structure": "a calculated one from the Alexandria database"}, "values": {"mean_charges_e": {"Na": 0.86, "Tl": 0.69, "Mg": 1.72, "Br": -0.79}, "charges_of_unlike_sites_e": {"Br1": -0.7, "Br2": -0.79, "Br3": -0.85, "Br4": -0.8, "Br5": -0.82}, "mean_basin_volumes_Å3": {"Na": 10.0, "Tl": 31.8, "Mg": 6.2, "Br": 38.7}}, "ground_state": {"method": "r²SCAN+rVV10", "program": "our DFT code", "energy_above_hull_meV_per_atom": 59, "magnetic_order": "none"}, "run_times": {"this_property": ["Our DFT code, r²SCAN+rVV10 single point with Bader charges (18 atoms, 80 k-points): 34 s on 16 vCPUs (Intel Xeon)."]}}